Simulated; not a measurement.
{"step": "CH3CO* → CH3C* + O*", "face": "CoAl(110)", "about": "Part of a network of reactions for the thermal atomic layer deposition of CoAl on itself. The slab was cut from the crystal at rev-vdW-DF2's lattice (a = 2.839 Å), and is 6.2 Å thick, with its lowest 50% of atoms held and Al and Co outermost. It's the face that NiAl and RhAl have lowest in rev-vdW-DF2, and its surface energy is 5% above that of CoAl's own lowest, (210), at the middle of the film's range of chemical potentials. In rev-vdW-DF2's tests of this slab with Cl, CO and an adatom, a finer k-mesh than the energies' moved an energy of adsorption by up to 0.02 eV (0.8%), a wider cell (where the site was the same) by 0.006 eV (0.3%), and more held layers by 0.04 eV (1.9%), where the percentages are of those energies' mean size. The clean slab has no moment in rev-vdW-DF2, but r²SCAN+rVV10 has a magnetic state that is 41 meV an atom lower, which isn't used.", "method": "Plane-wave PAW DFT in our DFT code. rev-vdW-DF2 made the structures and vibrations, from starts that learned potentials proposed, and r²SCAN+rVV10, optB88-vdW and RPBE are single points on those structures. optB88-vdW is close kin to rev-vdW-DF2, so their agreement shows little, and RPBE has no dispersion, so it binds large fragments too weakly. A star marks what is adsorbed. Each fragment is alone in its cell on a clean face, where a film that grows is crowded and rough. Energies are electronic, with no zero-point energy unless they say so. The slab is Al32Co32, with its lowest 32 atoms held, in a cell of 0.91 nm² by 22.5 Å, with a dipole correction. Its k-mesh is 2×2 shifted for structures and 3×3 shifted for energies, which are extrapolated from a Gaussian smearing of 0.2 eV. Each energy had a search for lower electronic states. rev-vdW-DF2's also tested for a magnet, and the other methods have spin only where it found one. Wavenumbers are with the slab held still, so by the reduced mass the stretch of a bond to one of its atoms is too low, by up to about half where that atom is much the lighter. Reactants and products are each at their lowest found, and apart, from runs that aren't among those timed here. Atoms count as bonded within 1.22 times the sum of their covalent radii plus 0.1 Å, and hollows of different stacking aren't told apart.", "search": "The learned potential PET-MAD began 18 scans and 40 guesses with the bonds half made, and refined the lowest, which it also tried at 24 other places. Another learned potential climbed from 32 copies of the lowest tops. DFT tried 2 of the lowest paths, and a lower one may exist. Moves between sites and conformers are taken to be faster than the step. One calculator jumped between all these structures, which is the likely cause of any warning on its trajectory's energy.", "known_errors": ["Against 15 barriers of small molecules on Ru, Rh, Ir and NiAl, derived from measurements (three are those of functionals that match molecular beams, one of them RPBE), the mean absolute error was 0.41 eV (46% of the mean size) in rev-vdW-DF2, 0.50 (55%) in r²SCAN+rVV10, 0.35 (39%) in optB88-vdW and 0.16 (18%) in RPBE. On average rev-vdW-DF2 put the 7 from the gas 0.56 eV (77%) too low, the 5 splittings on the surface 0.29 eV (31%) too low and the 3 recombinations 0.28 eV (22%) too high. In rev-vdW-DF2, 29 differences between them of over 0.2 eV (0.87 on average) were 58% off, and 86% had the right sign. So rev-vdW-DF2 missed our pass mark (0.2 eV and 25%, with differences under 50% off and 85% right in sign). RPBE met it. Trends between faces are barely tested. No measured case had a halogen, a precursor or a large ligand, or was on Mo or a silicide.", "A random 162 steps were searched again on PET-MAD alone, about three times as hard and from another seed. In rev-vdW-DF2 its top was over 0.1 eV lower (about 14% of a typical barrier) in 24, and that much higher in 11. Only 10 of the lower ones were converged saddles that lead to the products, and those were at most 0.5 eV lower.", "As a test of the program alone, VASP made r²SCAN+rVV10 single points on the same structures for 1099 steps of smaller fragments without spin. Its barriers differed from our DFT code's by a mean 0.004 eV (0.6% of their mean size), and by at most 0.03."], "outcome": "The top is a saddle that was converged on DFT's forces, with a negative curvature along its mode. DFT relaxations from its two sides gave the structures before and after it. Those could stop at 0.05 eV/Å, so either may be a shelf and no true minimum.", "top_above_the_reactants_eV": {"rev-vdW-DF2": 0.46, "r²SCAN+rVV10": 0.51, "optB88-vdW": 0.44, "RPBE": 0.53, "range": "0.09 eV, 19% of their mean size (0.07 eV without RPBE)"}, "reaction_energy_eV": {"rev-vdW-DF2": -0.76, "r²SCAN+rVV10": -0.82, "optB88-vdW": -0.83, "RPBE": -0.72, "range": "0.11 eV, 14% of their mean size (0.07 eV without RPBE)", "signs": "agree"}, "rates": {"about": "By transition-state theory, at kT/h over the highest in free energy of the top and the two sides, with no tunnelling, diffusion or count of equivalent paths. Where two fragments meet, a constant is per site, and is to be multiplied by both coverages. The adsorbate's atoms vibrate harmonically on a rigid slab, with imaginary modes and those under 50 cm⁻¹ raised to that, which understates the entropy of what is loosely bound.", "°C": [200, 300, 400], "forward": {"rev-vdW-DF2_zero_point_change_to_the_top_eV": -0.05, "rev-vdW-DF2_prefactor_over_the_top_at_300_°C_per_s": "5.2e+12", "log10_rate_constant_per_s": {"rev-vdW-DF2": [8.3, 9.1, 9.7], "r²SCAN+rVV10": [7.8, 8.7, 9.3], "optB88-vdW": [8.5, 9.3, 9.8], "RPBE": [7.5, 8.5, 9.1], "range": [1.0, 0.8, 0.7], "range_without_RPBE": [0.7, 0.6, 0.5]}}, "backward": {"rev-vdW-DF2_zero_point_change_to_the_top_eV": -0.01, "rev-vdW-DF2_prefactor_over_the_top_at_300_°C_per_s": "1.7e+12", "log10_rate_constant_per_s": {"rev-vdW-DF2": [-0.7, 1.5, 3.1], "r²SCAN+rVV10": [-1.9, 0.6, 2.3], "optB88-vdW": [-1.2, 1.1, 2.8], "RPBE": [-1.1, 1.3, 2.9], "range": [1.2, 0.9, 0.8], "range_without_RPBE": [1.2, 0.9, 0.8]}}}, "in_rev-vdW-DF2": {"apart": {"CH3CO*": "C to 2 Co; O to 1 Al and 1 Co", "CH3C*": "C to 2 Al and 2 Co", "O*": "O to 2 Al and 1 Co"}, "along_the_path": {"before": {"eV_against_the_top_on_the_structures_mesh": -0.45, "parting_C5–O6_Å": 1.37, "bonded": "C to 2 Co; O to 1 Al and 1 Co"}, "top": {"eV_against_the_top_on_the_structures_mesh": 0.0, "parting_C5–O6_Å": 1.72, "bonded": "C to 2 Al and 2 Co; O to 2 Al and 1 Co"}, "after": {"eV_against_the_top_on_the_structures_mesh": -1.23, "parting_C5–O6_Å": 3.09, "bonded": "C to 2 Al and 2 Co; O to 2 Al and 1 Co"}}, "at_the_top": {"bonds_to_the_slab_Å": {"C5–Co(s)": [1.85, 1.93], "C5–Al(s)": [2.47, 2.52], "O6–Al(s)": [1.85, 2.08], "O6–Co(s)": [1.99]}, "own_bonds_Å": {"C1–H2": 1.1, "C1–H3": 1.1, "C1–H4": 1.1, "C1–C5": 1.49, "C5–O6": 1.72}, "bader_charge_e": -1.49, "bader_charges_e": {"C1": 0.04, "H2": 0.04, "H3": 0.02, "H4": 0.03, "C5": -0.35, "O6": -1.27}, "work_function_eV": {"clean": 5.0, "with_it": 4.6}, "d_band_centre_of_the_bonded_atoms_when_clean_eV": -0.72, "largest_move_of_a_slab_atom_Å": 0.18, "wavenumbers_cm-1": "442i 120 176 201 299 375 400 420 507 964 980 1102 1338 1393 1408 2917 2982 2995", "structure_Å": "C1 0.00 0.00 2.68; H2 -0.93 0.01 3.27; H3 0.47 -0.98 2.83; H4 0.66 0.79 3.07; C5 -0.31 0.20 1.23; O6 -0.73 1.87 1.18; Al(s) -2.09 1.40 0.00; Al(s) 1.46 -1.07 -0.04; Co(s) 0.59 1.20 -0.15; Co(s) -1.01 -0.86 -0.11; Al(s) -0.31 3.57 0.07"}}, "run_times": ["a search for a fragment's poses with the learned potential PET-MAD (70 atoms): 398 s on 16 vCPUs (AMD EPYC).", "a search for a step's saddles with the learned potential PET-MAD (70 atoms): 996 s on 16 vCPUs (AMD EPYC).", "rev-vdW-DF2 search for a saddle and its ends in our DFT code, with the learned potential PET-MAD choosing the steps (70 atoms): 1,762 s on 16 vCPUs (AMD EPYC).", "rev-vdW-DF2 relaxation of a slab in our DFT code (64 atoms): 17 s on 16 vCPUs (AMD EPYC).", "rev-vdW-DF2 single point on a slab in our DFT code, with a search for lower electronic states, 3 runs (64 to 70 atoms): 11 to 618 s each on 16 vCPUs (AMD EPYC).", "r²SCAN+rVV10 single point on a slab in our DFT code, with a search for lower electronic states, 2 runs (64 to 70 atoms): 62 to 67 s each on 16 vCPUs (AMD EPYC).", "optB88-vdW single point on a slab in our DFT code, with a search for lower electronic states, 2 runs (64 to 70 atoms): 23 to 30 s each on 16 vCPUs (AMD EPYC).", "RPBE single point on a slab in our DFT code, with a search for lower electronic states, 2 runs (64 to 70 atoms): 15 to 20 s each on 16 vCPUs (AMD EPYC).", "searches for saddles and their ends with a learned potential, and not DFT (70 atoms): 20 s on one shared H100.", "rev-vdW-DF2 force constants of an adsorbate by finite differences in our DFT code (70 atoms): 315 s on 16 vCPUs (AMD EPYC)."]}